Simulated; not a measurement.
{"formula": "Zr3TlS", "space_group": "Cmcm", "property": "orbital make-up of the electronic states", "method": {"name": "r²SCAN, with Löwdin's projections of the states", "program": "our DFT code", "known_error": "In our tests on 61 crystals, our DFT code and VASP agreed within 0.05 eV on a centre and 1 point on a share nine times in ten, but another choice of orbitals often changes a share by 10 to 60% of itself, and typically moves a centre by 0.1 eV, or by 0.3 for an early metal's d and 0.7 for a metal's p."}, "notes": ["Our DFT code projects the states on free atoms' orbitals, made orthogonal by Löwdin's method, and our own script averages over energy, so counts and shares are approximate.", "A shell's centre is the mean energy of the middle 80% of its filled states, over all its element's atoms, and its marks are the means around their 10% and 90% points. Its count includes its share of the bonds, so a formally empty shell has one too.", "Energies are from the Fermi level, and states are counted down to −17 eV. A shell may have gaps between its marks, so its centre is a mean and needn't be a level. Weight in a distant band can pull a mark far out, and the centre too.", "Densities of states are of both spins, and are converged to about 5%, except beside narrow peaks and in dips. Those at the Fermi level are averaged over about 0.1 eV, so beside a steep edge they take in its tail.", "The rest of the states lies in shells that aren't named, such as most elements' outer s, or in no orbital, as between the atoms. Most metals' empty p shells aren't projected on, so their neighbours' counts and shares take in part of that weight.", "These states are calculated without spin–orbit coupling, which would split Tl 6p."], "structure": {"cell": {"a": 3.637, "b": 12.075, "c": 9.672}, "sites": [["Zr", "4c", 0, 0.0438, 0.25], ["Zr", "8f", 0, 0.36, 0.0502], ["Tl", "4c", 0, 0.7407, 0.25], ["S", "4a", 0, 0, 0]], "relaxed_in": "r²SCAN", "starting_structure": "a calculated one from the Alexandria database"}, "values": {"filled_shells": {"Zr 4d": {"electrons_per_atom": 3.1, "centre_eV": -2.06, "lower_mark_eV": -7.1, "upper_mark_eV": -0.3}, "Tl 6s": {"electrons_per_atom": 1.3, "centre_eV": -7.27, "lower_mark_eV": -8.2, "upper_mark_eV": -5.3}, "Tl 6p": {"electrons_per_atom": 2.5, "centre_eV": -2.08, "lower_mark_eV": -4.4, "upper_mark_eV": -0.8}, "S 3p": {"electrons_per_atom": 4.3, "centre_eV": -6.04, "lower_mark_eV": -6.9, "upper_mark_eV": -4.9}}, "states_at_the_fermi_level_per_eV_per_atom": 0.65, "mean_states_per_eV_per_atom_in_ranges_from_the_fermi_level": {"−1.5 to 0 eV": 0.74, "−0.3 to 0 eV": 0.87, "0 to 0.3 eV": 0.54, "0 to 1.5 eV": 0.61}, "shares_at_the_fermi_level_percent": {"Zr 4d": 85, "Tl 6p": 6, "S 3p": 1, "Tl 6s": 1, "the rest": 7}, "states_at_the_fermi_level_per_eV_per_atom_of_its_element": {"Zr 4d": 0.92, "Tl 6s": 0.018, "Tl 6p": 0.21, "S 3p": 0.048}}, "ground_state": {"method": "r²SCAN", "program": "our DFT code", "energy_above_hull_meV_per_atom": 9, "magnetic_order": "none"}, "notes_on_the_results": {"notes": ["Within 1.5 eV of the Fermi level the density of states, per eV and atom and averaged over about 0.1 eV, is highest (1.02) at −1.45 eV. It stays above half of that from −2.23 to −1.12 eV, which reaches beyond those 1.5 eV. Within 1.5 eV of the Fermi level it is lowest (0.47) at +0.30 eV."]}, "run_times": {"this_property": ["Our DFT code, r²SCAN single point with density of states (10 atoms, 400 k-points, 2,527-point k-mesh for the density of states): 48 s on 16 vCPUs (Intel Xeon)."]}}